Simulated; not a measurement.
{"formula": "MnAl12", "space_group": "Im-3", "property": "core-level shift in X-ray photoemission", "of": {"line": "Mn 2p", "reference": "ferromagnetic MnP, in space group 62"}, "method": {"name": "r²SCAN without spin–orbit coupling, with a core electron lifted to the Fermi level on one atom in a supercell of 52 atoms, and the valence electrons relaxed (ΔSCF). Our own script subtracts the reference crystal's result", "program": "VASP 6.6.1", "known_error": "Our only tests on magnets were ten lines of Fe, Co, Ni, NiO, Co₃Sn₂S₂, CuBi₂O₄ and VN (to which r²SCAN gives moments), of which divalent Cu's lay 1.5 eV below the measured one, and the others from 0.7 below to 0.4 above, while in ionic oxides without moments most lines were about 1 eV too high."}, "notes": ["A positive shift is a higher binding energy than the reference's. The initial-state part is from the level's depth in the ground state, and the screening part is positive where the hole is screened less well than in the reference. Satellites, vibrations and surfaces are left out.", "The level's depth is from the crystal's own cell, and the screening part from two runs of the supercell with the same settings, with the hole and without. There the hole's atom is a species of its own, and the others may have softer PAW files.", "The reference was calculated at its measured structure.", "The remaining notes are on the crystal's structure and ground state.", "r²SCAN can give a metal moments that are too large, or that the real one lacks, and can choose the wrong order."], "caution": "Some of these results are doubtful; see the notes after them.", "structure": {"cell": {"a": 7.457}, "sites": [["Mn", "2a", 0, 0, 0], ["Al", "24g", 0, 0.1868, 0.3042]], "relaxed_in": "r²SCAN", "starting_structure": "a calculated one from the Materials Project"}, "values": {"binding_energy_from_the_fermi_level_eV": 638.37, "binding_energy_shift_eV": -0.33, "initial_state_part_eV": -0.44, "screening_part_eV": 0.11, "counted_from": "the Fermi level", "reference_counted_from": "the Fermi level"}, "ground_state": {"method": "r²SCAN", "program": "our DFT code", "energy_above_hull_meV_per_atom": 3, "magnetic_order": "antiferromagnetic"}, "notes_on_the_results": {"notes": ["The spins were started in the crystal's antiferromagnetic order. The calculated moment on Mn, if it is real, would split the line into a multiplet. That is left out, since the level is averaged over both spins, so a spectrum's tallest peak may lie elsewhere. The hole changes its atom's valence moment from 2.1 to 1.6 μB. A real line then has satellites, and this is the energy of its best screened part.", "In the reference, the hole changes its atom's moment from 1.9 to 0.3 μB, which is part of the screening there."]}, "run_times": {"this_property": ["VASP, r²SCAN ground state with its core levels, 2 runs (spin-polarised): 4.5 min (8 atoms, 896 k-points) and 5.8 min (26 atoms, 250 k-points) on 16 vCPUs.", "VASP, r²SCAN ΔSCF core-level binding energy from a ground state and a core-hole run, 2 runs (spin-polarised): 8.7 min (52 atoms, 3×3×3 k-mesh) and 39 min (32 atoms, 4×4×4 k-mesh) on 16 vCPUs.", "Together these used 15 vCPU-hours.", "Its runs, timed or not, include those on its reference."]}}